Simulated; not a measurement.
{"formula": "Y5ScMg4", "space_group": "P4/mmm", "property": "surface energy and work function", "of": {"face": "(0 0 1)", "terminations": ["Mg, with Y at 1.98 Å, Mg at 3.92 Å, Y at 5.87 Å, Mg at 7.83 Å and Y at 9.77 Å beneath it as cut", "Y, with Sc at 2.10 Å beneath it as cut"]}, "method": {"name": "r²SCAN on a slab", "program": "dft", "known_error": "In our r²SCAN tests on four faces of Fe and Ni, work functions were 0.25 to 1.0 eV too low, and Fe's mean surface energy matched measurement; other magnets' are untested."}, "notes": ["The slab was started in the crystal's magnetic order, and no other was tried at the face.", "The surface stress is rough: in our test on one face of a metal, it went from 0.8 to 1.9 N/m with the mesh and the thickness.", "The moments are sizes, for each element's outermost atoms, however deep those lie. Each is within a sphere whose radius is about 0.4 of its atom's shortest bond, so a change in that bond at the face changes the value by that alone.", "The cut breaks 28.4 Y–Mg (3.32 Å) bonds per nm², for the two new faces together.", "The slab's two sides differ, so its energy and stress are their means, and any pair of numbers is in the order of the terminations.", "The slab is bare and stoichiometric. A learned potential (PET-OMat) chose its cut and starting positions, from which r²SCAN relaxed it, with its middle held. A reconstruction may have been missed, and no other thickness was tried.", "The remaining notes are on the crystal's structure and ground state.", "r²SCAN can give a metal moments that are too large, or that the real one lacks, and can choose the wrong order."], "values": {"mean_surface_energy_J_per_m2": 0.9, "work_function_eV": [3.49, 2.75], "mean_tensile_surface_stress_averaged_over_directions_N_per_m": 1.0, "outer_atoms_move_out_from_slab_middle_A": [{"Mg": 0.06}, {"Y": -0.18}], "moment_within_spheres_of_topmost_atoms_μB": [{"Sc": 0.4}, {"Sc": 0.0}], "their_moment_within_spheres_in_the_crystal_μB": [{"Sc": 0.4}, {"Sc": 0.4}]}, "structure": {"cell": {"a": 3.753, "c": 19.921}, "sites": [["Y", "1a", 0, 0, 0], ["Y", "2g", 0, 0, 0.1957], ["Y", "2g", 0, 0, 0.3947], ["Sc", "1d", 0.5, 0.5, 0.5], ["Mg", "2h", 0.5, 0.5, 0.0982], ["Mg", "2h", 0.5, 0.5, 0.2949]], "relaxed_in": "r²SCAN", "starting_structure": "a calculated one from the Alexandria database", "slab": {"atoms": 20, "thickness_A": 39.8, "surface_cell": {"a": 3.75, "b": 3.75, "gamma": 90.0}}}, "ground_state": {"method": "r²SCAN", "program": "dft", "energy_above_hull_meV_per_atom": 21, "magnetic_order": "antiferromagnetic"}, "notes_on_the_results": {"notes": ["Another cut of this face gives 1.0 J/m², as the mean of its two sides."]}, "run_times": {"this_property": ["The learned potential PET-OMat, first guess at the structure, which DFT may not use (20 atoms): 12 s on 4 vCPUs (AMD EPYC).", "The learned potential PET-OMat, screening and relaxations of candidate slabs, 4 runs: from 24 s (at most 96 atoms, 1 face) to 3.2 min (at most 96 atoms, 11 faces) on 16 vCPUs (Intel Xeon), summing to 5.4 min.", "r²SCAN relaxation in a fixed cell, 8 runs (spin-polarised, cell with vacuum): from 3.5 min (20 atoms, 100 k-points, 4 steps) to 55 min (60 atoms, 10 k-points, 6 steps) on 16 vCPUs (Intel Xeon), summing to 2.1 h.", "r²SCAN single point, 9 runs (spin-polarised): from 81 s (20 atoms, 450 k-points) to 40 min (60 atoms, 30 k-points, cell with vacuum) on 16 vCPUs (Intel Xeon), summing to 1.9 h.", "Together these used 66 vCPU-hours.", "These runs were for 6 cuts of its faces together."]}}